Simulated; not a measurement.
{"material": "amorphous TeO₂", "defect": "V in place of Te", "method": "These results are calculated by density functional theory, in the hybrid HSE06 unless a key names another functional. The film is modelled by 6 periodic cells, with no surface, which were chosen from 8 for a low energy and a wide gap. First the learned potential PET-MAD-S 1.6 quenched them from the melt at about 50 K/ps, with springs to keep hot anions from pairing. r²SCAN then aged each by keeping whichever of over 100 local disturbances lowered it, and r²SCAN+rVV10 relaxed it to zero stress. Plain r²SCAN then relaxed its atoms once more. Each site is a random Te atom of a cell. The film only relaxes about the defect, and isn't melted or annealed with it, so an impurity that was there during growth may be bonded otherwise. Our plane-wave PAW DFT code relaxed each charge at fixed volume and spin, first in r²SCAN (500 eV) from distorted starts and from the neighbouring charges' structures, and then in HSE06 (450 eV) from the best of those, at Γ. Spin–orbit coupling and zero-point motion are left out. Charged cells have Kumagai and Oba's correction, and vertical levels that of Gake et al., both in our own code, with the film's dielectric constants from perturbation theory in r²SCAN, at Γ in one to three of its cells.", "known_error": "In our tests, mostly on vacancies, H and main-group guests in oxides and nitrides, a site's thermodynamic level in HSE06 moved by 0.05 eV in VASP at the same structures (root mean square), by 0.2 in a cell four times as large, and by 0.2 with 60% more starts, which moved a mean of six sites by 0.1. Most hardly moved, and a few by 1 eV or more. Those starts moved HSE06's vertical levels by 0.4 eV, and formation energies in both HSE06 and r²SCAN by 0.2, apart from two sites in Si₃N₄. Where we compared them, HSE06's gaps of such cells lay from about 1.5 eV under measured ones (SiO₂ and AlN) to about 1 over (Nb₂O₅), so whether a level near an edge is in a real film's gap isn't settled.", "check_against_measurements": "In HSE06, eleven vertical levels in amorphous oxides were 0.9 eV from measured absorption, photoemission and detrapping energies (root mean square), which misses our bar of 0.6, though an absorption also has the attraction that these leave out. The error in a change was 1.2 eV, against 2.1 for predicting none. HSE06's thermodynamic levels in two silicate glasses failed against redox potentials in melts: under 80% of pairs were in order, and changes were worse than predicting none. A melt compensates each charge and these cells don't, and the errors follow the defect's charge, by about 1 eV for each unit.", "definitions": "A level is the Fermi level at which two relaxed charges are equal in energy, whatever barrier lies between them. A vertical level keeps the atoms of its first charge, and has no attraction between electron and hole. Each method's edges are its own highest filled and lowest empty levels of the same cell with nothing added. They can be tail states, and they and the film's own traps can lie on the miscoordinated atoms that a fast quench leaves. U is the level at which a charge gains an electron less that at which it loses one. It is given only at sites where every carrier is on or beside the defect, and the spin on the V changes in both steps with no bond between anions made or broken, so its mean needn't be the difference of the mean levels. A carrier counts as spread if under about half of it lies in a sphere of 15 atoms' volume. So small a cell can't hold a shallow, hydrogen-like state. A state with no unpaired electron is spin-restricted. Each method has its own state of each charge, which is the lowest that it found, except that one with a spread carrier has to be 0.7 eV lower to count, and one with a carrier trapped elsewhere 0.5 eV. Charges that weren't tried can be lower, as the film itself can trap further carriers. A bond is any contact within 0.45 Å of the covalent radii's sum that no third atom bridges at over 80°. Formation energies have the Fermi level at the method's own valence edge, and exchange atoms with bcc V and trigonal Te. They leave out what the glass itself gained, where undoing the defect shows a gain. If the V held all the change, its formal valence would be the charge plus 4. An atom's spin or share is that in its Voronoi cell.", "charges_tried": ["+1", "0", "−1", "−2"], "site": "1 of 6", "place_angstrom": [11.19, 6.9, 9.94], "bonds_of_the_Te_that_was_there_in_r2scan": "O at 1.84, O at 1.97, O at 2.03, O at 2.22 Å", "the_host_cells_atoms_by_number_of_bonds_in_r2scan": {"O": {"1": 5, "2": 60, "3": 3}, "Te": {"3": 7, "4": 22, "5": 5}}, "structure_before_relaxing_made_from_the_r2scan_host": {"lattice_angstrom": [[11.894, 0.206, -0.217], [0.2, 11.79, -0.19], [-0.205, -0.193, 11.288]], "positions_angstrom": {"O1": [2.21, 4.46, 8.85], "O2": [6.53, 3.97, 1.9], "O3": [2.12, 2.69, 11.15], "O4": [11.1, 4.99, 8.81], "O5": [1.44, 1.17, 5.72], "O6": [6.13, 6.05, 4.78], "O7": [7.76, 10.68, 8.8], "O8": [3.47, 2.15, 4.01], "O9": [0.58, 11.64, 7.72], "O10": [4.04, 11.65, 2.13], "O11": [8.65, 6.11, 3.17], "O12": [6.96, 3.27, 10.67], "O13": [4.02, 6.39, 2.99], "O14": [11.91, 0.46, 3.12], "O15": [9.44, 11.64, 6.74], "O16": [11.29, 5.14, 3.7], "O17": [0.77, 2.65, 7.85], "O18": [10.37, 1.85, 8.34], "O19": [0.16, 1.11, 0.31], "O20": [1.53, 3.84, 5.08], "O21": [10.09, 8.66, 6.51], "O22": [5.46, 8.02, -0.39], "O23": [8.98, 9.39, 4.26], "O24": [7.73, 1.47, 8.66], "O25": [0.63, 7.56, 5.93], "O26": [10.71, 2.7, 3.74], "O27": [9.39, 2.39, 10.83], "O28": [6.33, 3.64, 8.11], "O29": [0.35, 8.3, 0.06], "O30": [11.64, 10.17, 4.73], "O31": [12.02, 7.44, 8.4], "O32": [8.0, 5.2, 6.69], "O33": [4.45, 2.4, 1.49], "O34": [3.13, 10.97, 8.52], "O35": [6.31, 9.31, 4.56], "O36": [0.74, 5.66, 11.02], "O37": [1.7, 5.24, 2.71], "O38": [11.4, 3.94, 1.26], "O39": [2.45, 9.65, 5.96], "O40": [6.12, 10.71, 0.48], "O41": [1.03, 10.29, 10.0], "O42": [5.08, 10.09, 6.92], "O43": [4.25, 8.02, 4.93], "O44": [8.81, 5.07, 0.49], "O45": [7.54, 7.85, 6.52], "O46": [4.6, 9.09, 2.47], "O47": [10.01, 6.34, 5.62], "O48": [10.79, 3.91, 6.27], "O49": [5.95, 3.59, 5.44], "O50": [4.11, 0.69, 6.38], "O51": [7.52, 6.53, 9.45], "O52": [8.77, 10.65, 0.3], "O53": [3.41, 1.8, 8.74], "O54": [6.19, 1.81, 3.61], "O55": [4.81, 6.1, 9.04], "O56": [1.64, 10.48, 1.33], "O57": [2.61, 7.63, 10.27], "O58": [3.59, 5.32, 0.14], "O59": [3.02, 0.16, 11.17], "O60": [1.59, 7.94, 3.24], "O61": [7.55, 11.6, 4.53], "O62": [8.55, 2.24, 5.02], "O63": [9.66, 8.86, 9.7], "O64": [9.25, 0.77, 2.26], "O65": [7.17, 1.32, 0.73], "O66": [2.77, 7.43, 7.61], "O67": [7.71, 7.5, 0.85], "O68": [11.44, 9.77, 2.12], "Te69": [6.1, 5.13, 6.54], "Te70": [9.26, 6.58, 1.53], "Te71": [10.16, 0.87, 3.9], "Te72": [7.91, 9.32, 10.11], "Te73": [1.35, 8.66, 7.29], "Te74": [10.76, 8.46, 4.71], "Te75": [4.12, 7.83, 9.1], "Te76": [2.84, 1.34, 1.45], "Te77": [12.37, 4.76, 7.45], "Te78": [7.64, 11.56, 1.57], "Te79": [4.21, 9.98, 5.25], "Te80": [1.49, 0.18, 9.62], "Te81": [2.44, 6.72, 0.54], "Te82": [5.63, 7.49, 3.6], "Te83": [6.3, 6.21, 10.78], "Te84": [2.8, 2.44, 5.76], "Te85": [0.64, 3.61, 3.24], "Te86": [5.13, 3.34, 3.06], "Te87": [1.01, 10.26, 3.34], "Te88": [6.88, 1.57, 5.43], "Te89": [11.53, 1.53, 6.77], "Te90": [3.37, 3.54, 10.01], "Te91": [9.76, 4.54, 4.77], "Te92": [4.47, 0.24, 8.17], "Te93": [7.79, 9.93, 5.64], "Te94": [7.96, 3.34, 9.02], "Te95": [9.04, 7.0, 7.18], "Te96": [11.92, 10.37, 0.14], "Te97": [2.41, 6.52, 4.06], "Te98": [9.42, 11.98, 8.54], "Te99": [8.15, 3.11, 1.05], "Te100": [4.36, 10.14, 0.96], "Te101": [11.28, 2.83, 10.88], "V102": [11.19, 6.9, 9.94]}}, "gap_in_hse06_ev": 4.0, "gap_in_r2scan_ev": 3.18, "levels": [{"charges": "+1/0", "above_valence_edge_in_hse06_ev": 1.29, "below_conduction_edge_in_hse06_ev": 2.71, "above_valence_edge_in_r2scan_ev": 1.25}, {"charges": "0/−1", "above_valence_edge_in_hse06_ev": 2.37, "below_conduction_edge_in_hse06_ev": 1.63, "above_valence_edge_in_r2scan_ev": 2.14}, {"charges": "−1/−2", "above_valence_edge_in_hse06_ev": 3.43, "below_conduction_edge_in_hse06_ev": 0.57, "above_valence_edge_in_r2scan_ev": 2.92}], "vertical_levels": [{"from_charge": "+1", "to_charge": "0", "above_valence_edge_in_hse06_ev": 2.47, "below_conduction_edge_in_hse06_ev": 1.53}, {"from_charge": "0", "to_charge": "+1", "above_valence_edge_in_hse06_ev": 0.18, "below_conduction_edge_in_hse06_ev": 3.82}, {"from_charge": "0", "to_charge": "−1", "above_valence_edge_in_hse06_ev": 4.01, "below_conduction_edge_in_hse06_ev": -0.01, "notes_on_hse06": ["Here it lies within the conduction band."]}, {"from_charge": "−1", "to_charge": "0", "above_valence_edge_in_hse06_ev": 0.81, "below_conduction_edge_in_hse06_ev": 3.2}, {"from_charge": "−2", "to_charge": "−1", "above_valence_edge_in_hse06_ev": 2.1, "below_conduction_edge_in_hse06_ev": 1.9}], "u_by_charge_in_hse06_ev": {"0": 1.08, "−1": 1.06}, "states_in_hse06": [{"charge": "+1", "unpaired_electrons": 0, "lowest_of_the_charges_tried_at_fermi_levels": "below 1.29 eV", "formation_energy_in_r2scan_ev": -5.49, "correction_included_in_hse06_ev": -0.02, "bonds_of_the_added_V": "O at 1.57, O at 1.77, O at 1.87, O at 1.93, O at 1.96 Å", "unpaired_electrons_tried_in_either_method": [0], "starts": {"HSE06": 1, "r²SCAN": 9}, "largest_force_ev_per_angstrom": 0.044, "relaxed_positions_of_atoms_that_moved_over_0.15_angstrom": {"O1": [2.14, 4.55, 8.95], "O2": [6.5, 3.81, 1.79], "O4": [11.13, 5.45, 8.88], "O5": [1.57, 1.24, 6.07], "O6": [5.85, 5.98, 4.87], "O7": [8.52, 9.3, 8.6], "O9": [0.4, 11.7, 7.76], "O11": [8.62, 5.46, 3.12], "O12": [6.92, 2.97, 10.65], "O14": [12.08, 0.51, 3.27], "O15": [9.39, 11.7, 6.54], "O17": [0.65, 2.77, 8.08], "O22": [5.31, 7.84, -0.22], "O24": [7.74, 1.14, 8.73], "O26": [10.84, 2.69, 3.88], "O27": [9.39, 2.17, 10.87], "O28": [6.36, 3.38, 8.05], "O31": [11.77, 7.93, 8.67], "O36": [0.61, 5.76, 11.09], "O38": [11.32, 3.79, 1.34], "O39": [2.49, 9.8, 5.84], "O40": [6.33, 10.46, 0.64], "O42": [5.11, 10.21, 6.83], "O44": [8.82, 4.84, 0.34], "O45": [7.55, 7.87, 6.15], "O47": [9.89, 6.41, 5.5], "O48": [10.81, 4.1, 6.44], "O49": [6.13, 3.5, 5.31], "O50": [4.21, 0.86, 6.33], "O51": [7.33, 6.79, 9.52], "O52": [9.05, 10.53, 0.04], "O54": [6.08, 1.68, 3.53], "O61": [7.62, 11.52, 4.32], "O62": [8.56, 2.15, 4.61], "O63": [9.71, 7.55, 10.43], "O64": [9.51, 0.73, 2.19], "O65": [7.3, 1.06, 0.76], "O66": [2.8, 7.66, 7.63], "O67": [7.49, 7.03, 1.02], "Te69": [6.05, 4.94, 6.51], "Te70": [9.14, 6.22, 1.53], "Te72": [8.08, 8.67, 10.24], "Te73": [1.45, 8.91, 7.13], "Te78": [8.03, 11.28, 1.46], "Te79": [4.34, 10.04, 5.14], "Te83": [6.11, 6.08, 10.75], "Te88": [6.97, 1.46, 5.24], "Te89": [11.65, 1.66, 6.76], "Te94": [7.91, 3.04, 9.03], "Te95": [8.95, 7.12, 7.05], "Te98": [9.6, 11.93, 8.32], "Te99": [8.14, 2.88, 1.02], "Te100": [4.52, 10.09, 0.99], "V102": [11.34, 7.09, 9.93]}}, {"charge": "0", "unpaired_electrons": 1, "carriers": "on or beside the defect", "lowest_of_the_charges_tried_at_fermi_levels": "above 1.29 eV and below 2.37 eV", "formation_energy_in_r2scan_ev": -4.24, "bonds_of_the_added_V": "O at 1.60, O at 1.89, O at 1.95, O at 1.97, O at 2.12 Å", "atoms_with_most_spin": [{"atom": "V102", "spin": 0.99}], "unpaired_electrons_tried_in_either_method": [1], "starts": {"HSE06": 1, "r²SCAN": 12}, "largest_force_ev_per_angstrom": 0.016, "relaxed_positions_of_atoms_that_moved_over_0.15_angstrom": {"O1": [2.05, 4.6, 8.92], "O2": [6.47, 3.84, 1.8], "O3": [1.96, 2.77, 11.18], "O4": [10.96, 5.37, 8.8], "O5": [1.45, 1.31, 5.93], "O6": [5.8, 6.01, 5.0], "O7": [8.35, 9.97, 8.71], "O11": [8.63, 5.76, 3.08], "O12": [6.94, 3.03, 10.62], "O14": [11.98, 0.5, 3.26], "O17": [0.6, 2.77, 8.05], "O18": [10.23, 1.78, 8.3], "O22": [5.37, 7.94, -0.31], "O24": [7.78, 1.05, 8.85], "O28": [6.46, 3.24, 7.97], "O31": [12.02, 7.77, 8.48], "O36": [0.58, 5.79, 11.04], "O39": [2.48, 9.8, 5.87], "O40": [6.26, 10.57, 0.59], "O44": [8.75, 4.93, 0.35], "O45": [7.56, 7.83, 6.26], "O49": [6.08, 3.5, 5.32], "O51": [7.36, 6.81, 9.4], "O52": [8.96, 10.56, 0.25], "O58": [3.43, 5.41, 0.14], "O62": [8.54, 2.16, 4.87], "O63": [9.7, 8.04, 10.26], "O65": [7.25, 1.15, 0.78], "O66": [2.8, 7.64, 7.61], "O67": [7.6, 7.26, 0.9], "Te69": [6.06, 4.89, 6.59], "Te70": [9.19, 6.36, 1.46], "Te72": [8.07, 8.96, 10.25], "Te73": [1.42, 8.87, 7.17], "Te77": [12.24, 4.87, 7.54], "Te78": [7.86, 11.41, 1.57], "Te81": [2.24, 6.85, 0.53], "Te82": [5.54, 7.41, 3.7], "Te90": [3.18, 3.71, 10.13], "Te94": [7.99, 2.96, 9.02], "Te98": [9.6, 11.76, 8.45], "Te100": [4.49, 10.07, 0.98], "V102": [11.39, 7.17, 9.83]}}, {"charge": "−1", "unpaired_electrons": 2, "carriers": "on or beside the defect", "lowest_of_the_charges_tried_at_fermi_levels": "above 2.37 eV and below 3.43 eV", "formation_energy_in_r2scan_ev": -2.1, "correction_included_in_hse06_ev": 0.13, "bonds_of_the_added_V": "O at 1.82, O at 1.89, O at 1.98, O at 2.05, O at 2.13 Å", "atoms_with_most_spin": [{"atom": "V102", "spin": 1.84}], "unpaired_electrons_tried_in_either_method": [0, 2], "starts": {"HSE06": 1, "r²SCAN": 17}, "largest_force_ev_per_angstrom": 0.036, "relaxed_positions_of_atoms_that_moved_over_0.15_angstrom": {"O1": [2.03, 4.69, 8.97], "O3": [1.94, 2.85, 11.23], "O4": [10.95, 5.27, 8.83], "O5": [1.44, 1.36, 5.87], "O6": [5.96, 6.05, 4.94], "O7": [8.25, 10.19, 8.75], "O9": [0.55, 11.82, 7.8], "O11": [8.67, 5.92, 3.06], "O12": [6.95, 3.09, 10.64], "O14": [11.97, 0.48, 3.26], "O17": [0.63, 2.82, 8.03], "O18": [10.22, 1.87, 8.28], "O24": [7.78, 1.16, 8.83], "O28": [6.44, 3.34, 8.0], "O29": [0.55, 8.46, 0.02], "O31": [12.19, 7.41, 8.24], "O36": [0.55, 5.83, 11.13], "O40": [6.27, 10.6, 0.55], "O41": [1.11, 10.44, 10.0], "O44": [8.73, 4.98, 0.37], "O51": [7.41, 6.69, 9.38], "O52": [8.94, 10.55, 0.29], "O56": [1.73, 10.66, 1.38], "O58": [3.41, 5.52, 0.15], "O63": [9.75, 8.24, 10.11], "O65": [7.27, 1.19, 0.77], "Te69": [6.1, 4.96, 6.57], "Te70": [9.26, 6.43, 1.43], "Te72": [8.08, 9.06, 10.23], "Te77": [12.28, 4.96, 7.58], "Te78": [7.84, 11.45, 1.58], "Te80": [1.57, 0.32, 9.6], "Te81": [2.19, 6.98, 0.53], "Te89": [11.54, 1.72, 6.81], "Te90": [3.15, 3.82, 10.21], "Te92": [4.44, 0.39, 8.12], "Te94": [7.99, 3.06, 9.03], "Te96": [12.06, 10.47, 0.15], "Te98": [9.58, 11.84, 8.46], "V102": [11.35, 7.12, 9.82]}}, {"charge": "−2", "unpaired_electrons": 3, "carriers": "on or beside the defect", "lowest_of_the_charges_tried_at_fermi_levels": "above 3.43 eV", "formation_energy_in_r2scan_ev": 0.81, "correction_included_in_hse06_ev": 0.39, "bonds_of_the_added_V": "O at 2.01, O at 2.03, O at 2.05, O at 2.18, O at 2.20 Å", "atoms_with_most_spin": [{"atom": "V102", "spin": 2.66}], "other_minima": [{"uncorrected_energy_over_this_in_hse06_ev": -0.37, "unpaired_electrons": 3, "carriers": "some trapped elsewhere in the film"}, {"uncorrected_energy_over_this_in_hse06_ev": -0.18, "unpaired_electrons": 1, "carriers": "some trapped elsewhere in the film"}], "unpaired_electrons_tried_in_either_method": [1, 3], "starts": {"HSE06": 3, "r²SCAN": 16}, "largest_force_ev_per_angstrom": 0.044, "relaxed_positions_of_atoms_that_moved_over_0.15_angstrom": {"O1": [2.11, 4.64, 8.99], "O3": [2.04, 2.81, 11.24], "O4": [10.94, 5.14, 8.87], "O5": [1.44, 1.33, 5.87], "O7": [7.93, 10.55, 8.78], "O9": [0.42, 11.85, 7.83], "O11": [8.8, 6.26, 3.0], "O15": [9.29, 11.67, 6.66], "O17": [0.63, 2.8, 8.03], "O18": [10.12, 1.97, 8.21], "O24": [7.68, 1.38, 8.77], "O31": [12.22, 7.18, 8.18], "O34": [3.08, 11.1, 8.44], "O35": [6.38, 9.18, 4.51], "O36": [0.65, 5.71, 11.14], "O58": [3.52, 5.48, 0.16], "O62": [8.5, 2.2, 4.87], "O63": [9.66, 8.58, 9.74], "O67": [7.75, 7.5, 0.7], "Te70": [9.31, 6.56, 1.3], "Te73": [1.22, 8.38, 7.38], "Te77": [12.34, 5.03, 7.68], "Te81": [2.23, 6.89, 0.51], "Te89": [11.47, 1.79, 6.8], "Te90": [3.26, 3.77, 10.21], "Te92": [4.4, 0.4, 8.16]}}]}